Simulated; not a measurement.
{"formula": "CuAu3", "space_group": "Pm-3m", "property": "Seebeck coefficient against doping and temperature", "of": {"carriers": "electrons"}, "method": {"name": "Boltzmann equation at a constant relaxation time, on HSE06's bands with spin–orbit coupling, as our own script fitted them to its levels and r²SCAN's", "program": "The DFT code and BoltzTraP2 26.3.1", "known_error": "In our tests on five undoped semimetals at 300 K, it had the wrong sign in two, and missed the measured coefficients by 8 to 79 μV/K, while it gave another, Fe₂VAl, a false gap of about 1 eV. In later tests with the DFT code on ScAs and WSi₂, whose bands overlap by over 1 eV, it had the right signs, and missed their small coefficients by up to 7 μV/K. Our only test on a doped crystal whose bands overlap by over 0.1 eV in r²SCAN was Cu₃SbSe₄, which is really a semiconductor, and there it missed measured coefficients by up to 370 μV/K."}, "notes": ["Each mass is that of one parabolic band with as many electrons and the same conductivity or Seebeck coefficient. Those are of the electrons alone, and count the undoped crystal's own among them.", "While one sign of carrier conducts, the coefficient depends on how the relaxation time changes with energy, and not on its length. The second set of values has scattering in proportion to the density of states, which in doped crystals missed measurements by more, nearly always falling short, and sometimes had the wrong sign. Among undoped semimetals it had the measured sign in CoSi, NbP, NbAs, TaAs and ScAs, but on r²SCAN's bands not in Fe₂VAl.", "Doping only moves the Fermi level in the static crystal's bands, which is crude at 10²¹ per cm³. Phonon drag and polarons are left out, and whether the crystal can be so doped or so heated isn't calculated.", "The remaining notes are on the crystal's structure and ground state.", "A real form can lie above another if it is made at high pressure or temperature. DFT can also misrank two forms, as r²SCAN puts rutile above anatase, and hcp Co above bcc."], "caution": "Some of these results are doubtful; see the notes after them.", "values": {"seebeck_coefficient_microvolt_per_K": null}, "structure": {"cell": {"a": 4.01}, "sites": [["Cu", "1a", 0, 0, 0], ["Au", "3c", 0, 0.5, 0.5]], "relaxed_in": "r²SCAN", "starting_structure": "a measured one from the Crystallography Open Database"}, "ground_state": {"method": "r²SCAN", "program": "dft", "energy_above_hull_meV_per_atom": 13, "magnetic_order": "none"}, "notes_on_the_results": {"notes": ["The fit to HSE06's levels misses by more than our check allows. The interpolation misses further points by about 16 meV, which is more than our check allows. So the figures are only a guide, and aren't counted as this crystal's values.", "The bands are r²SCAN's, corrected by a fit to HSE06's own levels at 96 k-points. Near the edges the fit misses a point that is left out of it by about 70 meV, on average.", "The bands have an overlap of 2.45 eV, against an overlap of 2.10 eV in r²SCAN with spin–orbit coupling. A narrow gap or an overlap can change much with the method, and these results with it. HSE06 was made self-consistent on a thin k-mesh, which can widen a narrow gap by about 0.05 eV.", "Within 0.3 eV of their bottom, the conduction bands have minima at R (one valley). Valleys with a barrier of under 15 meV between them count as one.", "BoltzTraP2 interpolated the bands from 694 k-points that symmetry leaves distinct, and misses further points in and around the overlap by about 16 meV.", "If the real crystal has a gap, even HSE06 may leave it too narrow or closed, since the structure was relaxed without one, which can move the bonds that set it.", "The undoped crystal's own electrons and holes change the coefficient by 10 μV/K or more up to 10²¹ per cm³ at 300 K, up to 10²¹ at 600 K and up to 10²¹ at 900 K, and the second set's often at heavier doping and lower temperature too. Those values hang on the overlap, and on giving electrons and holes the same relaxation time.", "The undoped values hang on the overlap, and the coefficient above all on the assumption that electrons and holes have the same relaxation time. At 900 K the two sets disagree even in its sign, so the bands alone don't settle it.", "The highest power factor is sought among the dopings of 10¹⁷ to 10²¹ per cm³ that give the coefficient the carriers' own sign, and leave the Fermi level within 0.5 eV of the overlap. At 900 K it is still rising at one of those limits. At 300, 600 and 900 K its coefficient is under 100 μV/K in size, so the carriers' own conduction of heat would leave a poor thermoelectric.", "The remaining notes are on the crystal's structure and ground state.", "Another structure of this formula, one from Alexandria in space group P4/mmm, lies 10 meV per atom below the crystal."]}, "run_times": {"this_property": ["r²SCAN+SOC single point with band energies, 5 runs (4 atoms, 864 k-points): from 9 s (bands at 8 k-points) to 14 s (bands at 27 k-points) on 4 vCPUs (AMD EPYC), summing to 58 s.", "r²SCAN+SOC single point with band energies, 5 runs (4 atoms, 864 k-points): from 10 s (bands at 123 k-points) to 12 s (bands at 176 k-points) on 16 vCPUs (AMD EPYC), summing to 52 s.", "Gaussian-process model of a hybrid's correction to the bands, 5 runs: 2 s each on 4 vCPUs, summing to 10 s.", "HSE06+SOC single point with band energies, 4 runs (4 atoms, 54 k-points, light settings): from 2.3 min (bands at 20 k-points) to 3.2 min (bands at 28 k-points) on 16 vCPUs (AMD EPYC), summing to 11 min.", "BoltzTraP2, band interpolation and Boltzmann transport (4 atoms, 12 bands, 694 irreducible k-points): 50 s on 4 vCPUs (Intel Xeon).", "BoltzTraP2, band interpolation and search for valleys (4 atoms, 12 bands, 694 irreducible k-points): 39 s on 4 vCPUs (Intel Xeon).", "Together these used 3.2 vCPU-hours."]}}